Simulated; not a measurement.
{"formula": "Zr5Al2Sn", "space_group": "I4/mcm", "property": "a calculation that gave no result", "of": {"calculation": "the spins' linear response", "settings": {"transition": "Curie", "functional": "r2SCAN"}}, "method": {"name": "the spins' linear response, for the crystal as relaxed in r²SCAN", "program": "dft"}, "notes": ["The remaining notes are on the crystal's structure and ground state.", "r²SCAN can give a metal moments that are too large, or that the real one lacks, and can choose the wrong order."], "caution": "The crystal's structure or ground state is in some doubt; see the notes after the results.", "structure": {"cell": {"a": 7.416, "c": 12.484}, "sites": [["Zr", "4c", 0, 0, 0], ["Zr", "16l", 0.1606, 0.6606, 0.1512], ["Al", "8h", 0.3678, 0.8678, 0], ["Sn", "4a", 0, 0, 0.25]], "relaxed_in": "r²SCAN", "starting_structure": "a calculated one from the Alexandria database"}, "ground_state": {"method": "r²SCAN", "program": "dft", "energy_above_hull_meV_per_atom": 50, "magnetic_order": "ferromagnetic", "kind_of_order_is_decided_in_this_method": false}, "notes_on_the_results": {"notes": ["The calculation in r²SCAN gave no ordering temperature. The response couldn't be completed, as happens where a moment dies on the finer mesh or the state is unstable, so there are no values.", "The remaining notes are on the crystal's structure and ground state.", "The magnetic order is undecided, since the lowest states are too close to rank with confidence.", "In its magnetic order, a distortion strains the crystal by up to 0.3% and shifts atoms by up to 0.09 Å, which is averaged out in the structure that is given."]}, "run_times": {"this_calculation": ["r²SCAN single point (16 atoms, 48 k-points, spin-polarised, light settings): 33 s on 4 vCPUs (Intel Xeon).", "r²SCAN single point with exchange couplings, stopped by an error (16 atoms, 245 k-points, spin-polarised): 11 min on 16 vCPUs (Intel Xeon).", "Together these used 3.0 vCPU-hours."]}}